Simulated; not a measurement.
{"property": "XPS core-level shifts at a defect", "host": "bulk 2H-WS₂", "formula": "WS2", "space_group": "P6_3/mmc", "defect": "Cl on a site of S next to Nb on a site of W", "symbol": "Cl_S–Nb_W(0)", "charge": 0, "series": ["Core-level shifts of Cl in bulk 2H-WS₂", "Core-level shifts of Nb in bulk 2H-WS₂", "Core-level shifts of the host's atoms around a guest on a site of S next to Nb on a site of W in bulk 2H-WS₂"], "method": "Every value is calculated by DFT, and not measured, in the plane-wave PAW program VASP 6.6.1. The cell has 120 sites, on the measured lattice (Schutte et al., Journal of Solid State Chemistry, 1987, doi:10.1016/0022-4596(87)90057-0), with one mean-value k-point, a cutoff of 320 eV and the PAW files Cl_GW, Nb_sv, S_GW and W_sv. The start is the lowest state of this charge in an earlier search of many sites, shapes and spins, in r²SCAN and HSE06. Its relaxation is in the meta-GGA r²SCAN, as a closed shell. That state's bonds, charges and core levels are used to choose at most three atoms, within 5.5 Å of the defect. On that structure, r²SCAN, the screened hybrid HSE06 and the GGA PBEsol give each one's binding energy as the difference of two total energies (ΔSCF), without and with a whole core hole. Its electron leaves the cell, the valence electrons relax, and the atoms and the other core electrons are held. The hole has no spin, and there is no spin–orbit coupling. Such an energy holds a constant of the PAW file, so only its shift is given, from a reference in the same supercell. Our own code aligns each cell with the perfect one by its far atoms' core levels, and takes out the potential of a charged defect's images, as Kumagai and Oba's point charges (Phys. Rev. B 89, 195205) in the crystal's calculated static permittivity. Bader charges are from critic2, with the smooth valence density summed in the whole density's basins, so they can differ from all-electron ones. The warm-ups start from neutral atoms' density, which in a charged cell draws a harmless warning from VASP's mixer (BRMIX).", "definitions": "A positive shift is to a higher binding energy. It's that between two peaks of one sample, with one Fermi level, in the limit of few defects. A defect that moves the Fermi level also moves all the peaks together, which isn't counted. A charged defect's own potential is counted, with no screening by free carriers or by a nearby defect of the other sign. The initial-state part is from the Kohn–Sham core level in the ground state, and the screening part is the rest, which is negative where the electrons screen the hole better than at the reference. The final state is the one that an SCF with a closed shell reached, and there are no satellites, widths or intensities. Few atoms lie beside a dilute defect, so a shift doesn't show that its peak could be seen. A small v is a vacancy.", "lab_check": "This method missed its lab check, whose mark was a mean miss of 25%. On 36 shifts of a host's atom with one or two known bonds changed, r²SCAN's mean miss was 0.63 eV, or 56% of the measured shifts' mean size (59% in HSE06 and 52% in PBEsol). Of the 34 that were measured at 0.3 eV or more, it gave 33 the right sign and 1 almost no shift, but it gave the smaller shift of Si–H in silicon the wrong sign. All are lines of O, C, Si, Ge or As, so no metal's line was checked, and none was measured at a lone defect in a bulk crystal. They are of the same bond at a surface, at an interface or in a film, where its strain, screening and charge differ. Our shift was too large in 13 of the 14 where our defect was charged (mostly O–H), and too small in 15 of the 22 where it was neutral. On 6 shifts between two forms of a guest, mostly in heavily doped or implanted samples, r²SCAN's mean miss was 2.55 eV (89%), with every sign right. Most of that miss is from two shifts in SiO₂ between forms of opposite charge, which it made about 2.5 times too large.", "known_error": "In our tests in r²SCAN, a cell about twice as large moved 35 shifts at 16 charged defects by a mean 0.02 eV (1.5% of their mean size) and at most 0.08, and 12 shifts at 6 neutral ones by a mean 0.04 eV (6%) and at most 0.15, at a deep defect in silicon. A cutoff of 600 eV with harder PAW files for the light elements moved 20 shifts by a mean 0.01 eV (0.7%). Like atoms' core levels in the perfect cells differ by up to 0.04 eV, and mostly by under 0.01, so a shift of under 0.1 eV means little. Searching 61 defects again, with three times the random moves, found a lower state at 7 of their 183 stable charges (4%).", "notes": ["In our tests on a few gas molecules, the frozen core of this PAW file for S made S 2p shifts about 6% larger than all-electron ΔSCF's in PySCF."], "lines": [{"line": "Cl 2p", "atom": "Cl1", "which": "the defect's own Cl", "neighbours_in_r²SCAN": "2 W at 2.47 Å, 1 Nb at 2.50 Å and 4 S at 3.14 to 3.17 Å", "Bader_charge_in_r²SCAN_e": -0.54, "against": "the line of Cl_S(+1) in the same crystal", "shift_eV": {"r²SCAN": -0.65, "HSE06": -0.68, "PBEsol": -0.63}, "agreement_between_methods": "The three methods agree on the sign. They span 0.05 eV, or 8% of their mean size.", "parts_in_r²SCAN_eV": {"initial_state": -0.72, "screening": 0.07}, "alignment_and_images_included_in_r²SCAN_eV": -0.27, "reference_sites_in_r²SCAN": [{"neighbours": "3 W at 2.47 Å and 7 S at 3.16 to 3.17 Å", "Bader_charge_e": -0.51}]}, {"line": "Nb 3d", "atom": "Nb2", "which": "the defect's own Nb", "neighbours_in_r²SCAN": "5 S at 2.43 to 2.44 Å and 1 Cl at 2.50 Å", "Bader_charge_in_r²SCAN_e": 1.6, "against": "the line of Nb_W(-1) in the same crystal", "shift_eV": {"r²SCAN": 0.7, "HSE06": 0.72, "PBEsol": 0.67}, "agreement_between_methods": "The three methods agree on the sign. They span 0.05 eV, or 7% of their mean size.", "parts_in_r²SCAN_eV": {"initial_state": 0.73, "screening": -0.03}, "alignment_and_images_included_in_r²SCAN_eV": 0.29, "reference_sites_in_r²SCAN": [{"neighbours": "6 S at 2.44 Å", "Bader_charge_e": 1.6}]}, {"line": "S 2p", "atom": "S7", "which": "the S whose bonds the defect changes most, or one of several such, which is on or near a site of its own, 2.4 Å from the nearest part of the defect", "neighbours_in_r²SCAN": "2 W at 2.40 Å and 1 Nb at 2.44 Å", "Bader_charge_in_r²SCAN_e": -0.74, "against": "the line of S in the perfect crystal", "shift_eV": {"r²SCAN": -0.29, "HSE06": -0.3, "PBEsol": -0.28}, "agreement_between_methods": "The three methods agree on the sign. They span 0.02 eV, or 7% of their mean size.", "parts_in_r²SCAN_eV": {"initial_state": -0.29, "screening": 0.0}, "alignment_and_images_included_in_r²SCAN_eV": 0.01, "reference_sites_in_r²SCAN": [{"neighbours": "3 W at 2.40 Å", "Bader_charge_e": -0.68}]}], "structure_in_r²SCAN": {"shape": "One Cl lies on a 3-fold site of S, with 2 W at 2.47 Å, 1 Nb at 2.50 Å and 4 S at 3.14 to 3.17 Å. One Nb lies on a 6-fold site of W, with 5 S at 2.43 to 2.44 Å and 1 Cl at 2.50 Å. Those two atoms are 2.50 Å apart.", "largest_force_eV_per_Å": 0.03, "triplet_above_the_closed_shell_at_this_structure_and_k_point_eV": 1.36, "nearest_and_most_shifted_atoms": {"columns": "atom, x, y and z (Å from the defect's middle), Bader charge (e), and initial-state shift (eV; Cl 2p, Nb 3d, S 2p and W 4f) from its own site in the perfect crystal, or for one of the defect's own atoms from its reference", "rows": ["Cl1 -0.001 -0.940 -0.822 -0.54 -0.72", "Nb2 0.001 0.940 0.823 +1.60 +0.73", "S3 -1.598 1.846 2.409 -0.72 -0.28", "S4 1.602 1.846 2.409 -0.72 -0.29", "S5 0.000 -0.938 2.372 -0.73 -0.22", "S6 -1.613 1.850 -0.759 -0.73 -0.29", "S7 1.615 1.851 -0.759 -0.74 -0.29", "W8 -1.601 -1.836 0.826 +1.32 +0.18", "W9 1.600 -1.835 0.826 +1.32 +0.18", "S10 1.583 -3.647 -0.745 -0.68 +0.07", "S11 -1.586 -3.650 -0.745 -0.68 +0.07", "W12 -1.584 3.655 0.824 +1.34 -0.12", "W13 1.588 3.656 0.824 +1.34 -0.12", "W14 3.160 0.912 0.826 +1.33 -0.08", "W15 -3.159 0.914 0.826 +1.33 -0.07", "S16 -3.164 -0.904 -0.742 -0.69 +0.04"]}, "references": {"Cl_S(+1)": "One Cl lies on a 3-fold site of S, with 3 W at 2.47 Å and 7 S at 3.16 to 3.17 Å.", "Nb_W(-1)": "One Nb lies on a 6-fold site of W, with 6 S at 2.44 Å."}, "primitive_cell_Å": ["3.1530 0.0000 0.0000", "-1.5765 2.7306 0.0000", "0.0000 0.0000 12.3230"], "supercell_matrix": [[0, -4, 0], [1, 0, 1], [-5, -3, 0]], "nearest_image_Å": 12.6}, "run_times": ["r²SCAN relaxation in VASP, with core levels and a triplet's single point, 3 runs (120 atoms): 430 to 601 s each on 16 vCPUs (AMD EPYC).", "r²SCAN relaxation of the perfect cell in VASP, with core levels (120 atoms): 368 s on 16 vCPUs (AMD EPYC).", "r²SCAN single point in VASP, and its Bader charges in critic2, 4 runs (120 atoms): 146 to 197 s each on 16 vCPUs (AMD EPYC).", "r²SCAN single points without a core hole and with each, in VASP, from a semilocal warm-up, 4 runs (120 atoms): 224 to 821 s each on 16 vCPUs (AMD EPYC, Intel Xeon).", "HSE06 single point without a core hole, in VASP, from a semilocal warm-up, 4 runs (120 atoms): 831 to 1,281 s each on 16 vCPUs (AMD EPYC).", "HSE06 single point with a core hole, in VASP, from a semilocal warm-up, 6 runs (120 atoms): 808 to 1,415 s each on 16 vCPUs (AMD EPYC, Intel Xeon).", "PBEsol single points without a core hole and with each, in VASP, from a semilocal warm-up, 4 runs (120 atoms): 160 to 371 s each on 16 vCPUs (AMD EPYC, Intel Xeon).", "PBEsol single point without a core hole, in VASP, from a semilocal warm-up (120 atoms): 90 s on 16 vCPUs (Intel Xeon)."]}